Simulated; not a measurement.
{"formula": "C12H10Cl2N2O4Pd", "space_group": "P-1", "property": "refractive index and optical absorption", "method": {"name": "r²SCAN+rVV10 by independent particles, moved to HSE06's gap, without excitons, local fields, phonons or spin–orbit coupling", "program": "dft", "known_error": "In our tests on three crystals of molecules or rare-gas atoms the refractive index was 6 to 9% too high, partly because their relaxed cells are denser than the measured ones."}, "notes": ["If this gap lies between the filled and the empty d levels of Pd, excitations within that shell can absorb light far below it.", "The onsets rest on HSE06's gap, which is too narrow in such crystals, and leave out excitons, which lower a real edge and so take back much of that error, or reverse it. In our two tests, that gap lay 0.3 and 0.4 eV above the measured edge of absorption.", "Coordinates of k are in the reciprocal axes of the conventional cell."], "caution": "The crystal's structure or ground state is in some doubt; see the notes after the results.", "values": {"refractive_index_at_long_wavelengths": 1.86, "electronic_permittivity": 3.46, "refractive_index_at_589_nm": 1.92, "refractive_index_at_589_nm_by_polarisation": {"at 20° from a": 1.66, "at 37° from b": 1.97, "at 27° from c": 2.1}, "birefringence_at_long_wavelengths": 0.379, "birefringence_at_589_nm": 0.439, "abbe_number": 17, "onset_of_direct_absorption_at_1_per_μm_eV": 3.58, "onset_above_band_gap_eV": 0.85, "onset_of_direct_absorption_at_10_per_μm_eV": 4.12, "direct_absorption_at_589_nm_per_μm": 0, "efficiency_of_an_ideal_solar_cell_0.5_μm_thick_by_direct_absorption_percent": 2.7}, "structure": {"cell": {"a": 3.773, "b": 7.52, "c": 12.157, "alpha": 75.25, "beta": 91.82, "gamma": 80.61}, "sites": [["N", "2i", 0.0292, 0.9025, 0.8602], ["H", "2i", -0.0193, 0.5035, 0.7919], ["H", "2i", 0.1405, 0.339, 0.0535], ["H", "2i", 0.185, 0.1402, 0.7622], ["H", "2i", 0.3208, 1.0033, 0.5974], ["H", "2i", 0.3495, 0.4056, 0.5602], ["Pd", "1a", 0, 0, 0], ["C", "2i", 0.0368, 0.27, 0.1321], ["C", "2i", 0.0292, 0.6446, 0.7807], ["C", "2i", 0.1426, 1.0008, 0.7632], ["C", "2i", 0.1687, 0.7404, 0.6831], ["C", "2i", 0.2162, 0.9237, 0.6727], ["C", "2i", 0.2925, 0.6431, 0.5958], ["O", "2i", 0.2237, 0.4733, 0.6144], ["O", "2i", 0.4579, 0.7163, 0.5154], ["Cl", "2i", 0.3806, 0.7313, 0.1023]], "relaxed_in": "r²SCAN+rVV10", "starting_structure": "a measured one from the Crystallography Open Database"}, "ground_state": {"method": "r²SCAN+rVV10", "program": "dft", "energy_above_hull_meV_per_atom": 204, "magnetic_order": "none"}, "notes_on_the_results": {"notes": ["Every transition is moved up by 1.19 eV, which makes the least direct gap 2.83 eV, as in HSE06. The band gap in HSE06 is 2.74 eV, and without phonons nothing is absorbed between the two.", "The transition across r²SCAN+rVV10's least direct gap, at a point near k = (0.51, 0.22, 0.39), is forbidden or nearly so: its Kane energy 2|p|²/m is under 0.01 eV. The first transition at that point whose mean Kane energy is 1 eV or more lies 2.70 eV higher.", "Direct absorption that is under 1 per μm, but can still matter in a thick piece, begins at the least direct gap of 2.83 eV.", "Some polarisation reaches 1 per μm at 2.92 eV, and each has done so by 3.61 eV. But they don't all reach it at once until 4.69 eV.", "Up to 10 eV, the mean ε₂, smoothed by 0.1 eV, has 7 peaks, of which the lowest in energy and the most prominent are 0.71 at 3.8 eV, 2.0 at 4.3 eV, 3.5 at 5.3 eV and 5.7 at 6.8 eV.", "Sunlight (AM1.5G) offers 3.6 mA/cm² above the band gap of 2.74 eV, of which a film 500 nm thick on a mirror, with no reflection at its front, absorbs 1.2 by direct transitions. With only the radiative loss of a perfect absorber with that gap, a film's efficiency would be 2.7%.", "The remaining notes are on the crystal's structure and ground state.", "Its volume ends 7% smaller than in the measured structure from which it began. The calculation leaves out thermal and zero-point expansion.", "In our tests on crystals of molecules, so narrow a gap in r²SCAN+rVV10 was typically 25 to 40% narrower than HSE06's."]}, "run_times": {"this_property": ["HSE06 single point with band energies (31 atoms, 30 k-points, bands at 10 k-points): 29 s on 16 vCPUs (AMD EPYC).", "r²SCAN+rVV10 single point with independent-particle optics (31 atoms, 56 k-points, 28-point k-mesh for the optics, 145 bands, k·p interpolation between the k-points): 26 s on 16 vCPUs (AMD EPYC).", "r²SCAN+rVV10 single point with independent-particle optics (31 atoms, 56 k-points, 1 k-point for the optics, 47 empty bands): 17 s on 16 vCPUs (AMD EPYC).", "Together these used 19 vCPU-minutes."]}}